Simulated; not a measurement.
{"formula": "Cu2HgSiSe3S", "space_group": "Cm", "property": "Bader charges", "method": {"name": "r²SCAN, with Bader's analysis of the density", "program": "our DFT code", "known_error": "In our tests on over 100 crystals, our DFT code's and VASP's mean charges of an element differed by 0.01 e in the median, and by about 0.3 e at most, in perchlorates, where our DFT code's match a calculation with all the electrons."}, "notes": ["A Bader charge is not an oxidation state: in a salt it's usually smaller, and in an alloy it also counts how the atoms share the space.", "Our own script averages the atoms' charges, and gives any maximum of the density on a bond between two like atoms of a non-metal or metalloid to those atoms.", "The values leave out spin–orbit coupling.", "The remaining notes are on the crystal's structure and ground state.", "The ground state's two gaps alone don't show whether spin–orbit coupling has inverted the bands.", "r²SCAN puts Cu's and Ag's filled d levels too high, so such a compound's gap is typically 0.6 to 1.1 eV too narrow, and can close."], "structure": {"cell": {"a": 8.024, "b": 8.051, "c": 6.667, "beta": 126.48}, "sites": [["Cu", "4b", 0, 0.2352, 0], ["Hg", "2a", 0.4994, 0, 0.4876], ["Si", "2a", 1.0001, 0, 0.4773], ["Se", "2a", 0.6431, 0, 0.2123], ["Se", "4b", 0.1288, 0.2204, 0.7509], ["S", "2a", 0.0904, 0, 0.2307]], "relaxed_in": "r²SCAN", "starting_structure": "a calculated one from the Open Quantum Materials Database"}, "values": {"mean_charges_e": {"Cu": 0.46, "Hg": 0.47, "Si": 2.22, "Se": -0.84, "S": -1.08}, "mean_basin_volumes_Å3": {"Cu": 14.8, "Hg": 25.1, "Si": 8.6, "Se": 28.2, "S": 25.1}}, "ground_state": {"method": "r²SCAN", "program": "our DFT code", "energy_above_hull_meV_per_atom": 11, "magnetic_order": "none"}, "run_times": {"this_property": ["Our DFT code, r²SCAN single point with Bader charges (8 atoms, 245 k-points): 24 s on 4 vCPUs (AMD EPYC)."]}}